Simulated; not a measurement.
{"formula": "K2Hg(CN)4", "space_group": "Fd-3m", "property": "relaxed structure and ground state", "method": {"name": "r²SCAN+D4", "program": "dft", "in_general": "The crystal is relaxed with density functional theory in a plane-wave PAW code, using r²SCAN+D4, with spin. That is r²SCAN, a meta-GGA functional, with the D4 correction for dispersion forces. DFT starts from a learned potential's guess (PET-MAD or PET-OMat) where that lies near the starting structure, and from the starting structure too where the guess goes far. A few collinear magnetic orders are tried wherever a moment survives, and the relaxation keeps the starting symmetry unless such an order lowers it. All this is at 0 K, for perfectly ordered crystals, without zero-point energy, spin–orbit coupling or a Hubbard U. D4 adds an attraction between pairs of atoms, whose strength goes by their elements, their numbers of neighbours and their estimated charges, and a term for triples. For many elements the pairs' strength can change abruptly with the number of neighbours, which put steps of up to 40 meV per atom in the energies of their measured crystals as we scaled the cells. Such steps turned up with Be, Na, Mg, K, Ca, Cr, Mn, Fe, Co, Ni, Rb, Sr, Tc, Ru, Pd, In, Sn, Cs, Ba, Eu, Re, Os, Tl and Pb, though seldom with some of them. Smaller ones, of up to about 7 meV per atom, also turned up with some of the other elements, most often Mo and W."}, "notes": ["The dispersion term of r²SCAN+D4 can change abruptly with an atom's number of neighbours. As we scaled measured crystals' cells, this put steps of up to 12 meV per atom in the energies of some with K. We didn't check this crystal or its elements' references for such a step. One could make its cell and energy wrong."], "values": {"volume_Å3_per_atom": 23.69, "density_g_per_cm3": 2.44, "formation_energy_eV_per_atom": -0.004, "band_gap_eV": 6.33, "least_direct_gap_eV": 6.41, "magnetic_order": "none"}, "structure": {"origin_choice": 2, "cell": {"a": 12.775}, "sites": [["K", "16c", 0, 0, 0], ["Hg", "8b", 0.375, 0.375, 0.375], ["C", "32e", 0.2763, 0.2763, 0.2763], ["N", "32e", 0.2238, 0.2238, 0.2238]], "relaxed_in": "r²SCAN+D4", "starting_structure": "a calculated one from the Materials Project", "before_relaxation": {"space_group": "Fd-3m", "origin_choice": 2, "cell": {"a": 13.026}, "sites": [["K", "16c", 0, 0, 0], ["Hg", "8b", 0.375, 0.375, 0.375], ["C", "32e", 0.2771, 0.2771, 0.2771], ["N", "32e", 0.2251, 0.2251, 0.2251]]}}, "notes_on_the_results": {"notes": ["Relaxed K₂Hg(CN)₄: space group Fd-3m, 22 atoms in the primitive cell, 23.69 Å³ per atom, 2.44 g/cm³", "Neighbours: K has 6 N at 2.90 Å [KN₆ octahedron, angles 76 to 104°]. Hg has 4 C at 2.18 Å [HgC₄ tetrahedron]. C has 1 N at 1.16 Å and 1 Hg at 2.18 Å (N–C–Hg 180°). N has 1 C at 1.16 Å and 3 K at 2.90 Å.", "Formation energy: −0.004 eV per atom, from bcc K (space group Im-3m), solid Hg (space group R-3m), graphite (space group P6_3/mmc) and N₂ molecules.", "Magnetism: no moments survive from a start with parallel spins.", "Band gap (r²SCAN+D4): 6.33 eV, indirect, from X to Γ. The least direct gap is 6.41 eV, at X."]}, "run_times": {"this_calculation": ["The learned potential PET-MAD, first guess at the structure, which DFT may not use (22 atoms): 12 s on 4 vCPUs (Intel Xeon).", "r²SCAN+D4 single point, 2 runs (22 atoms): 8 s (4×4×4 k-mesh) and 12 s (16 k-points, spin-polarised) on 4 vCPUs (AMD EPYC).", "r²SCAN+D4 relaxation (22 atoms, 16 k-points, 5 steps): 13 s on 4 vCPUs (AMD EPYC).", "r²SCAN+D4 single point with band energies (22 atoms, 16 k-points, bands at 22 k-points): 7 s on 16 vCPUs (Intel Xeon).", "r²SCAN+D4 single point with band energies, 2 runs (22 atoms, 16 k-points): 8 s (bands at 11 k-points) and 11 s (bands at 18 k-points) on 4 vCPUs (AMD EPYC).", "Together these used 6.1 vCPU-minutes."]}}